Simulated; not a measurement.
{"formula": "SnAsI5", "space_group": "P-1", "property": "electric field gradients and quadrupole couplings", "method": {"name": "r²SCAN+rVV10", "program": "dft", "known_error": "In our tests on 74 crystals, 83 quadrupole couplings of various elements lay typically 10% from the measured ones, and within 25% four times in five, though small ones can be far off."}, "notes": ["The gradients are for atoms at rest. Vzz is the tensor's principal value of largest size. A coupling is the size of eQVzz/h, for the isotope's tabulated quadrupole moment Q (Stone, IAEA, INDC(NDS)-0833, 2021). A site's number counts its element's sites in the structure's order.", "Spin–orbit coupling is left out, which can move the gradients at and beside Sn and I. In our tests it moved some heavy elements' by next to nothing, and Bi's in Bi₂Se₃ by over half.", "The remaining notes are on the crystal's structure and ground state.", "The gap of a halide in r²SCAN+rVV10 is typically 25 to 35% too narrow, by our tests."], "caution": "The crystal's structure or ground state is in some doubt; see the notes after the results.", "structure": {"cell": {"a": 4.351, "b": 7.365, "c": 17.929, "alpha": 87.19, "beta": 90.5, "gamma": 71.78}, "sites": [["Sn", "2i", 0.2889, 0.4206, 0.1144], ["As", "2i", 0.1525, 0.4921, 0.618], ["I", "2i", 0.3194, 0.3004, 0.7448], ["I", "2i", 0.1044, 0.7482, 0.4475], ["I", "2i", 0.0502, 0.8756, 0.8465], ["I", "2i", 0.3665, 0.2751, 0.9629], ["I", "2i", 0.3801, 0.243, 0.3448]], "relaxed_in": "r²SCAN+rVV10", "starting_structure": "a calculated one from the Alexandria database"}, "values": {"sites": {"Sn": {"Vzz_1e21_V_per_m2": -4.09, "asymmetry": 0.35}, "As": {"Vzz_1e21_V_per_m2": -8.29, "asymmetry": 0.46, "isotope": "75As", "quadrupole_coupling_size_MHz": 62.3, "highest_NQR_line_MHz": 32.3}, "I1": {"Vzz_1e21_V_per_m2": 84.1, "asymmetry": 0.05, "Vzz_axis": "towards a neighbouring As", "isotope": "127I", "quadrupole_coupling_size_MHz": 1399, "highest_NQR_line_MHz": 420}, "I2": {"Vzz_1e21_V_per_m2": 65.9, "asymmetry": 0.11, "Vzz_axis": "towards a neighbouring As", "isotope": "127I", "quadrupole_coupling_size_MHz": 1096, "highest_NQR_line_MHz": 328}, "I3": {"Vzz_1e21_V_per_m2": -34.1, "asymmetry": 0.07, "Vzz_axis": "at 89° to its shortest bond (to Sn)", "isotope": "127I", "quadrupole_coupling_size_MHz": 567, "highest_NQR_line_MHz": 170}, "I4": {"Vzz_1e21_V_per_m2": 27.1, "asymmetry": 0.32, "Vzz_axis": "towards a neighbouring Sn", "isotope": "127I", "quadrupole_coupling_size_MHz": 451, "highest_NQR_line_MHz": 133}, "I5": {"Vzz_1e21_V_per_m2": 74.2, "asymmetry": 0.36, "Vzz_axis": "towards a neighbouring As", "isotope": "127I", "quadrupole_coupling_size_MHz": 1235, "highest_NQR_line_MHz": 362}}}, "ground_state": {"method": "r²SCAN+rVV10", "program": "dft", "energy_above_hull_meV_per_atom": 10, "magnetic_order": "none"}, "notes_on_the_results": {"notes": ["By Löwdin's projections, I1's p orbital along the axis of Vzz holds 1.28 electrons, and the two across it 1.90 each on average; I2's p orbital along the axis of Vzz holds 1.38 electrons, and the two across it 1.87 each on average; I5's p orbital along the axis of Vzz holds 1.33 electrons, and the two across it 1.87 each on average. These counts move charge from anions to cations, so they compare only between sites with like neighbours, and to about 0.03 electron. In our tests such counts followed large changes of a gradient, but not always those of about 10%.", "The remaining notes are on the crystal's structure and ground state.", "The crystal's relaxation moved far from the starting structure."]}, "run_times": {"this_property": ["r²SCAN+rVV10 single point with electric field gradients (14 atoms, 80 k-points): 26 s on 16 vCPUs (Intel Xeon).", "r²SCAN+rVV10 single point (14 atoms, 80 k-points): 1.8 min on 16 vCPUs (Intel Xeon).", "Together these used 36 vCPU-minutes."]}}